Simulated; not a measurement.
{"formula": "PbTe", "space_group": "P6_3/mmc", "property": "spin–orbit splittings at the band edges", "method": {"name": "r²SCAN with spin–orbit coupling", "program": "dft", "known_error": "In our tests on 11 semiconductors with no atom heavier than tellurium, r²SCAN's split-off energies were typically 5% under the measured ones (in Carrier and Wei, arXiv:cond-mat/0403409), while its gaps are usually too narrow, and its spin splittings have had only one test against measurement (Sakano et al., arXiv:1205.3005)."}, "notes": ["The bands, and so the gap, were made self-consistent with spin–orbit coupling, with no atom moved.", "The remaining notes are on the crystal's structure and ground state.", "Without spin–orbit coupling, the gap in r²SCAN+rVV10 of a compound of Pb, Bi or Po can be far wider than the real one, as it is in PbTe and Bi₂Te₃.", "With spin–orbit coupling a gap in r²SCAN+rVV10 is usually too narrow, so it needn't be nearer the real one than the gap without."], "values": {"r²SCAN_gap_without_the_coupling_eV": 0.42, "r²SCAN_gap_with_the_coupling_eV": 0.0}, "measured": ["Measured on PbTe (phase not stated): band gap 0.31 eV (300 K, at L point).", "Measured on PbTe (Fm-3m): band gap 0.31 eV (direct).", "Measured on PbTe (rock salt, Fm-3m): band gap 0.19 eV (4 K, earlier experiment)."], "structure": {"cell": {"a": 4.421, "c": 8.128}, "sites": [["Pb", "2c", "1/3", "2/3", 0.25], ["Te", "2a", 0, 0, 0]], "relaxed_in": "r²SCAN+rVV10", "starting_structure": "a calculated one from the Alexandria database"}, "ground_state": {"method": "r²SCAN+rVV10", "program": "dft", "energy_above_hull_meV_per_atom": 110, "magnetic_order": "none"}, "notes_on_the_results": {"notes": ["With the coupling any gap is under 0.05 eV in this functional, so there are no band edges to tell of.", "The remaining notes are on the crystal's structure and ground state.", "The crystal lies 110 meV per atom above another structure of this formula, a measured one (COD 9011358) in space group Fm-3m.", "Spin–orbit coupling takes the ground state's density of states at the Fermi level from 0.00 to 0.11 per eV per atom."]}, "run_times": {"this_property": ["r²SCAN single point, 2 runs (4 atoms): 5 s (75 k-points) and 7 s (405 k-points) on 4 vCPUs (AMD EPYC).", "r²SCAN single point with band energies, 3 runs (4 atoms, 196 k-points): from 6 s (bands at 46 k-points) to 8 s (bands at 91 k-points) on 4 vCPUs (AMD EPYC), summing to 20 s.", "r²SCAN+SOC single point with band energies (4 atoms, 144 k-points, with a search for the band edges over many further k-points): 6 s on 16 vCPUs (AMD EPYC).", "Together these used 3.7 vCPU-minutes."]}}